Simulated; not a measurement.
{"formula": "Na2Te", "space_group": "Fm-3m", "property": "an insulator's quasiparticle gap, as photoemission measures it", "method": {"name": "G₀W₀, starting from the crystal as relaxed in r²SCAN+rVV10", "program": "dft", "settings": {"start": "r²SCAN"}, "as_run": ["G₀W₀ from r²SCAN, by the DFT code, on the structure that r²SCAN+rVV10 relaxed in the DFT code, with the screening's full dependence on frequency and without spin–orbit coupling or phonons."], "by_quantity": ["band gap, least direct gap: G₀W₀ from r²SCAN"], "in_general": "One step of many-body perturbation theory corrects a starting functional's band edges for screened exchange and correlation. Excitons, phonons and spin–orbit coupling, which usually lower absorption edges, are left out. Started from r²SCAN it averaged 0.1 eV above 24 simple solids' measured gaps, and started from HSE06 0.3, scattering by 0.2. From r²SCAN, shallow filled d levels left gaps too narrow, by 1.4 eV in CuCl and 0.5 in ZnO, probably partly because our basis is incomplete. The DFT code calculates the quasiparticle levels. Our own scripts extrapolate them in plane waves and k-points, interpolate the corrections onto the crystal's denser bands, and for heavy atoms may estimate spin–orbit coupling from its effect in r²SCAN."}, "notes": ["G₀W₀ from r²SCAN, by the DFT code, on the structure that r²SCAN+rVV10 relaxed in the DFT code, with the screening's full dependence on frequency and without spin–orbit coupling or phonons."], "structure": {"cell": {"a": 7.24}, "sites": [["Na", "8c", 0.25, 0.25, 0.25], ["Te", "4a", 0, 0, 0]], "relaxed_in": "r²SCAN+rVV10", "starting_structure": "a measured one from the Crystallography Open Database"}, "values": {"band_gap_by_G₀W₀_from_r²SCAN_in_eV": 4.01, "least_direct_gap_by_G₀W₀_from_r²SCAN_in_eV": 4.01, "excess_of_the_least_direct_gap_over_the_band_gap_by_G₀W₀_from_r²SCAN_in_eV": 0}, "notes_on_the_results": {"notes": ["Band gap by G₀W₀: 4.01 eV, direct, at Γ. Other k-points, in another valley or along a flat band, lie so near an edge in energy that whether the gap is direct is too close to tell. Taken at face value, the valence band is 0.02 eV lower at a point near k = (0.21, 0.21, 0.04) than at Γ. Here k is in the reciprocal axes of the conventional cell.", "In r²SCAN without rVV10, G₀W₀'s two edge states lie 2.71 eV apart. With bare exact exchange in place of r²SCAN's exchange and correlation they would lie 8.1 eV apart, so screening takes back 4.1 eV. The quasiparticles' weights Z are 0.78 at the top and 0.82 at the bottom.", "Convergence: 64 k-points, with the screening and the empty bands cut off at 100 eV, give an unconverged 3.81 eV. Extrapolating the mesh, from 27 and 64 points, changes that by +0.05 eV. Extrapolating the basis, by runs with harder PAW files and cutoffs of up to 400 eV on a coarser mesh, and by a remainder that is fitted to higher cutoffs in small cells, changes it by +0.16 eV. The numerical error is about ±0.07 eV, mostly from the basis.", "Spin–orbit coupling narrows r²SCAN's gap by 0.23 eV, and with its effect on each edge G₀W₀ would give about 3.78 eV."], "on_the_method": {"caveats": ["The numerical error is about ±0.07 eV, mostly from the basis."], "uncertainty_of_the_calculation": {"band gap": "0.07 eV"}}}, "run_times": {"this_calculation": ["G₀W₀@r²SCAN quasiparticle energies with their ground state, 6 runs (3 atoms): from 4 s (3×3×3 k-mesh, 232 bands, 100 eV screening cutoff) to 28 s (2×2×2 k-mesh, 1,740 bands, 400 eV screening cutoff) on 4 vCPUs (AMD EPYC), summing to 61 s.", "r²SCAN+rVV10 single point with band energies (3 atoms, 5×5×5 k-mesh, bands at 3 k-points): 3 s on 4 vCPUs (AMD EPYC).", "r²SCAN single point, 2 runs (3 atoms): 2 s (5×5×5 k-mesh) and 3 s (432 k-points) on 4 vCPUs (AMD EPYC).", "r²SCAN single point with band energies, 2 runs (3 atoms, 5×5×5 k-mesh): 3 s (bands at 29 k-points) and 3 s (bands at 2 k-points) on 4 vCPUs (AMD EPYC).", "r²SCAN+SOC single point with band energies (3 atoms, 5×5×5 k-mesh, with a search for the band edges over many further k-points): 4 s on 4 vCPUs (AMD EPYC).", "Together these used 5.3 vCPU-minutes."]}}